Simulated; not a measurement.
{"film": "amorphous InGaZnO₄ (cooled at 270 K/ps)", "defect": "one H in an oxygen vacancy", "method": "Plane-wave PAW DFT in VASP 6.6.1, with the potentials In_d, Ga_d_GW, Zn, O and H, at 450 eV, in a periodic amorphous cell of about 72 metal atoms, made self-consistent at the one k-point (¼, ¼, ¼). Each run begins with a rough one in PBEsol, which in a charged cell gives a BRMIX warning, as it starts from neutral atoms. Every run is a single point at a structure that r²SCAN relaxed in our DFT code, in a cell that a learned potential had quenched. A defect's structure is a minimum from a search about one site. It needn't be the lowest there, nor its charge the stable one. The cell has one defect for about 100 O, and a uniform background cancels any charge. Its O are matched to the perfect film's by the least movement, which also names any vacant site, and a distance from the defect is from the nearest of that site and its H. r²SCAN and LAK are meta-GGAs, and HSE06 is a screened hybrid. A shift is a core electron's binding energy, as XPS sees it, less its element's mean in the perfect cell. An initial-state shift has no hole, and is that of the depth of r²SCAN's 1s level, for the metals too. A shift with the hole comes from the cost in total energy of taking an electron from one atom's O 1s, In 3d, Ga 2p or Zn 2p shell and out of the cell, while the valence electrons relax, without spin, and the atoms and the other core electrons are held. That cost less the 1s level's depth is set against its mean over eight O, or two atoms of that metal, drawn at random from the perfect cell, and the difference is added to the initial-state shift. A defect's cell is aligned with the perfect one on the levels of the half of the atoms that lie furthest from the defect. The atoms described are any hydroxyl's O, the nearest metal to any H on metal and, where electrons are trapped, the nearby metal or pair of metals whose spheres gain most s electrons in r²SCAN. Beside an H, those must also match the metals that hold the electrons in our DFT code. If that leaves no O or no metal, the most changed one is added, which is that within 4 Å whose 1s level the defect moves most, up or down. In, Ga and Zn count as bonded to O within 2.65, 2.35 and 2.5 Å, and to H within 2.45, 2.2 and 2.25, and H to O within 1.3.", "film's_making": "The film is modelled by 8 cubic, periodic and stoichiometric cells of 168 atoms, with no surface and no hydrogen of their own. A learned potential cooled each from a melt, at 270 K/ps from 1,900 to 700 K, at no pressure. r²SCAN relaxed the cells to zero pressure, though a cube keeps a shear stress of about 1 GPa, and aged them: it put a vacancy (neutral, and +2) or a proton at each O, or a hydride beside each metal atom, relaxed, undid that and relaxed again, and kept any form that was over 0.04 eV lower with no O–O or metal–metal bond. A wider search can still find lower ones. A sputtered or ALD film isn't made so, and its structure may differ.", "known_errors": "An initial-state shift can have the wrong sign beside a defect: in our first 450 or so defects, r²SCAN's hole added 0.4 to 1.0 eV at a hydroxyl, and took 0.3 to 1.0 eV from a metal with trapped electrons, 0.2 ± 0.1 from a hydride's metal and 0.1 ± 0.2 from an O beside a vacancy. Beside a charged defect that was alone, with no free carriers, the shifts would be roughly 0.2 eV higher for each positive charge and lower for each negative one, which can be 100% of them, and that isn't added. The few drawn atoms leave the zero of the shifts with a hole unsure by about 0.04 eV, or 8% of a shift of 0.5 eV. In five defects' cells, a cutoff of 600 eV or four k-points moved r²SCAN's shifts by at most 0.01 eV, or 2% of their mean size. Between gases, such shifts were within about 5% of those of PySCF with all electrons, though each metal had only two or three gases. No larger cell was tried, and no second code has repeated a film.", "lab_check": "Against hydroxyls' measured O 1s shifts in eight crystalline hydroxides and oxyhydroxides, r²SCAN's were 14% (0.16 eV) off on average, mostly too small, which passes our bar of 25%. LAK's and HSE06's were 12% off. In amorphous InGaZnO₄, ZnGa₂O₄ and ZnAl₂O₄, seven separations of O 1s from a metal's line, less the same in that metal's own oxide, were 92% (0.23 eV) off in r²SCAN, which misses that bar, though the sources themselves scatter by 0.1 to 0.3 eV. The shifts of metal–metal bonds in GaSe and InSe had the right sign and were 33% too small, but are too few for a test. No shift at a vacancy or a hydride was checked.", "series": "XPS shifts: single H atoms in oxygen vacancies in amorphous InGaZnO₄ (cooled at 270 K/ps)", "cell": {"name": "cell 5, site 122", "atoms_with_no_defect": "In24 Ga24 Zn24 O96", "side_Å": 12.91, "film's_density_g/cm³": 5.75}, "charge": "−1", "hydrogen_is": "H on metal", "metals_about_the_vacant_site_in_the_perfect_film": "InGa2", "atoms_within_4_Å_of_the_defect_or_described_below,_by_their_numbers_in_this_cell,_xyz_in_Å": "the vacant site: 0.18 -0.59 -0.09; H 167: 0.00 0.00 0.00; Ga 31: 1.41 0.02 0.89; Ga 27: -1.18 -0.20 -1.25; O 130: -0.63 -1.91 -1.69; O 153: 1.94 -1.78 1.13; In 20: 0.86 -2.93 -0.47; O 148: 0.26 -0.08 2.54; O 95: -0.90 1.38 -2.11; O 107: 2.67 0.28 -0.82; Zn 61: -1.35 1.10 2.41; O 133: -0.77 2.61 1.38; O 150: 2.17 1.55 1.48; O 106: -2.95 0.16 -0.98; Ga 37: 2.70 -0.77 -2.32; O 72: 1.23 -0.19 -3.29; O 127: 2.50 -2.52 -1.83; Zn 53: 0.93 -2.39 2.81; O 131: -2.80 -0.27 2.25; In 0: -1.32 -3.76 1.22; Ga 30: 0.31 1.71 -3.43; In 18: 1.19 3.42 1.30; O 138: 1.04 3.62 -0.80", "about_this_form": ["The perfect film here is a lower form of the cell, to which the search for this defect led, though the drawn atoms are the first form's.", "Its H is bonded as at charge +1, and metals nearby trap the two further electrons. Except in Ga-rich films with no In, such forms nearly always lie over their site's form at +1 in HSE06, even with the Fermi level at the conduction edge.", "The film doesn't go back once this defect is undone, so its changes include a lasting rearrangement."], "atoms": [{"line": "O 1s of atom 95", "is": "the most changed O within 4 Å", "neighbours_(and_how_many_O_each_metal_has)": "Ga at 1.82 Å (3 O), Ga at 1.82 Å (5 O), In at 2.54 Å (6 O)", "from_the_defect_Å": 2.67, "in_the_perfect_film": "Ga at 1.84 Å (4 O), Ga at 1.85 Å (4 O), In at 2.25 Å (5 O)", "moved_from_there_Å": 0.2, "initial-state_shift_in_r²SCAN_eV": -0.32, "of_which_the_change_from_the_perfect_film_eV": -0.52, "shift_with_the_hole_eV": {"r²SCAN": -0.22, "LAK": -0.22, "HSE06": -0.23}}, {"line": "Ga 2p of atom 31", "is": "the nearest metal to an H on metal", "neighbours": "O at 1.81, 1.89, 2.01 and 2.15 Å; H at 1.67 Å; nearest metal Zn at 3.11 Å", "from_the_defect_Å": 1.67, "in_the_perfect_film": "O at 1.79, 1.82, 1.88 and 1.94 Å; nearest metal In at 3.02 Å", "moved_from_there_Å": 0.21, "initial-state_shift_in_r²SCAN_eV": 0.31, "of_which_the_change_from_the_perfect_film_eV": 0.59, "shift_with_the_hole_eV": {"r²SCAN": 0.11, "LAK": 0.09, "HSE06": 0.12}}, {"line": "In 3d of atom 0", "is": "a metal with a share of the trapped electrons", "neighbours": "O at 2.11, 2.20 and 2.20 Å; nearest metal Zn at 2.87 Å", "from_the_defect_Å": 3.75, "in_the_perfect_film": "O at 2.06, 2.12, 2.13, 2.21 and 2.26 Å; nearest metal Zn at 2.86 Å", "moved_from_there_Å": 2.86, "s_electrons_gained_in_r²SCAN": 0.18, "initial-state_shift_in_r²SCAN_eV": 0.53, "of_which_the_change_from_the_perfect_film_eV": 0.37, "shift_with_the_hole_eV": {"r²SCAN": -0.07, "LAK": -0.07, "HSE06": -0.09}}, {"line": "In 3d of atom 20", "is": "a metal with a share of the trapped electrons", "neighbours": "O at 2.16, 2.18, 2.18 and 2.25 Å; nearest metal In at 2.89 Å", "from_the_defect_Å": 2.48, "in_the_perfect_film": "O at 1.99, 2.09, 2.15, 2.23 and 2.35 Å; nearest metal Ga at 3.02 Å", "moved_from_there_Å": 0.4, "s_electrons_gained_in_r²SCAN": 0.05, "initial-state_shift_in_r²SCAN_eV": 0.78, "of_which_the_change_from_the_perfect_film_eV": 0.49, "shift_with_the_hole_eV": {"r²SCAN": 0.3, "LAK": 0.28, "HSE06": 0.28}}], "other_atoms_within_4_Å": {"columns": "the atom (and its neighbours), its distance from the defect in Å, its initial-state shift in r²SCAN, and the change in that from the perfect film, in eV", "rows": ["Ga 27 (3 O and 1 H, was 4 O) 1.73 0.21 -0.07", "O 130 (InGaZn, was In2GaZn) 2.23 0.24 -0.13", "O 153 (In2GaZn) 2.45 0.54 0.40", "O 148 (Ga2Zn2, was Ga2Zn) 2.56 -0.18 0.23", "O 107 (Ga3, was Ga2) 2.74 0.16 0.44", "Zn 61 (4 O) 2.97 -0.23 0.04", "O 133 (In2Zn) 3.05 -0.76 -0.06", "O 150 (InGa2) 3.05 -0.40 -0.16", "O 106 (InGaZn) 3.12 -0.25 -0.35", "Ga 37 (4 O) 3.38 0.36 0.03", "O 72 (Ga3Zn, was Ga2) 3.39 0.20 0.00", "O 127 (InGa2) 3.49 0.57 0.11", "Zn 53 (5 O, was 4 O) 3.49 0.33 0.56", "O 131 (InZn3) 3.60 -0.22 -0.03", "Ga 30 (5 O, was 4 O) 3.84 0.15 -0.26", "In 18 (6 O, was 5 O) 3.85 -0.21 -0.11", "O 138 (InGaZn) 3.85 -0.41 -0.28"]}, "initial-state_shifts_in_r²SCAN_of_the_cell's_95_O": {"mean_change_from_the_perfect_film_of_the_12_within_4_Å_eV": -0.03, "greatest_eV": {"here": 1.11, "at_the_same_sites_in_the_perfect_film": 1.19}, "number_over_+0.8_eV": {"here": 2, "at_the_same_sites_in_the_perfect_film": 2}}, "rough_addition_to_the_shifts_beside_the_defect_if_it_were_alone,_with_no_background_or_free_carriers,_as_a_point_charge_in_the_film's_calculated_static_permittivity_eV": -0.21, "mean_seconds_for_one_hole_on_16_vCPUs,_with_the_last_two_starting_from_r²SCAN's_orbitals": {"the start in PBEsol": 312, "r²SCAN": 460, "LAK": 570, "HSE06": 2900}, "run_times": ["r²SCAN ground state, with core levels and field gradients, in VASP, 2 runs (168 atoms): 559 to 974 s each on 16 vCPUs (AMD EPYC, Intel Xeon).", "single points with a core hole in r²SCAN, then LAK, then HSE06, in VASP, 4 runs (168 atoms): 3,881 to 4,422 s each on 16 vCPUs (AMD EPYC, Intel Xeon).", "LAK ground state, with core levels and field gradients, in VASP (168 atoms): 829 s on 16 vCPUs (Intel Xeon).", "HSE06 ground state, with core levels and field gradients, in VASP (168 atoms): 3,738 s on 16 vCPUs (AMD EPYC)."]}